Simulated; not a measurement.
{"formula": "NbN", "space_group": "P-6m2", "property": "dilute substitutional solute", "of": {"solute": "Rh"}, "method": {"name": "r²SCAN supercell, relaxed in a fixed cell and corrected for its strain", "program": "dft", "known_error": "In pure non-magnetic metals, plain r²SCAN missed 22 measured heats of solution by 0.13 eV on average and up to 0.5, 32 changes of volume by 0.6 Å³ and up to 3.8, with transition metals' the worst, and 18 bindings with a vacancy by 0.07 eV and up to 0.2, and all three heats at saturation were 0.3 to 0.7 eV too high; no compound was checked."}, "notes": ["One atom of Rh took the place of one of Nb or N in a supercell of 64 atoms that repeats every 9.7 Å, and the atoms were relaxed in the fixed cell. Each of two unlike sites was calculated.", "No site between the atoms was calculated. Each relaxation kept its starting symmetry, so a lower form with less would have been missed. Zero-point motion and the entropy of vibrations are left out.", "The remaining notes are on the crystal's structure and ground state.", "A real form can lie above another if it is made at high pressure or temperature. DFT can also misrank two forms, as r²SCAN puts rutile above anatase, and hcp Co above bcc."], "structure": {"cell": {"a": 2.953, "c": 2.877}, "sites": [["Nb", "1a", 0, 0, 0], ["N", "1d", "1/3", "2/3", 0.5]], "relaxed_in": "r²SCAN", "starting_structure": "a calculated one from the Materials Project"}, "values": {"replaces": "Nb", "heat_of_solution_from_its_element_eV": 2.38, "chemical_potential_of_the_replaced_atom_for_that_heat_from_its_element_eV": -1.63, "heat_of_solution_at_saturation_eV": 2.61, "change_of_volume_Å3_per_solute_atom": -0.2, "solute_moment_μB": 0.6}, "ground_state": {"method": "r²SCAN", "program": "dft", "energy_above_hull_meV_per_atom": 6, "magnetic_order": "none"}, "notes_on_the_results": {"notes": ["Its heat of solution on Nb is 2.38 eV, counted from fcc Rh (space group Fm-3m). That is for the growth of the host that favours the solute most, with a chemical potential, counted from the element at 0 K, of −1.63 eV for Nb, in equilibrium with N₂ gas at 1000 K and 1 bar. It would be 6.52 eV on N, in the growth that favours each. So those differences aren't site preferences. In a growth in which the host is poorest in Nb, the Rh prefers the site of Nb to that of N by 5.29 eV. In a growth in which the host is poorest in N, the Rh prefers the site of Nb to that of N by 3.01 eV. At saturation the heat on Nb is 2.61 eV, with chemical potentials, counted from the elements at 0 K, of −0.23 eV for Rh and −1.63 eV for Nb, in equilibrium with N₂ gas at 1000 K and 1 bar and solid NbRh₃ from the Materials Project. The higher that is, the less dissolves.", "Relaxing moves the nearest atoms: 6 N by 0.12 Å outwards on average. By the cell's stress and the host's bulk modulus, each atom of Rh would hardly change the crystal's volume, by −0.2 Å³. The Rh has a moment of 0.58 μB. A real solute's may fluctuate or be screened, which this calculation can't show, and its size and heat depend on it. The cell has a net moment of 0.92 μB, along the solute's.", "The remaining notes are on the crystal's structure and ground state.", "The crystal lies 6 meV per atom above another structure of this formula, one built by analogy with a form of TaN, in space group P-62m."]}, "run_times": {"this_property": ["Choice of a supercell: 4 s on 16 vCPUs (AMD EPYC).", "r²SCAN single point, 3 runs (2 atoms, 6,912 k-points): 8 to 14 s each on 4 vCPUs (AMD EPYC), summing to 32 s.", "r²SCAN single point, 4 runs (64 atoms): from 49 s (3×3×3 k-mesh, spin-polarised) to 4.7 min (6×6×6 k-mesh, spin-polarised) on 16 vCPUs (AMD EPYC), summing to 9.5 min.", "r²SCAN relaxation in a fixed cell, 5 runs (64 atoms, 3×3×3 k-mesh): from 42 s (4 steps) to 2.5 min (spin-polarised, 7 steps) on 16 vCPUs (AMD EPYC), summing to 5.9 min.", "Together these used 4.2 vCPU-hours.", "Its runs, timed or not, include those on the perfect crystal, but not any shared ones behind its elements' energies and its competing phases."]}}